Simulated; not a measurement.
{"formula": "Ba2In2Bi3", "space_group": "C2/m", "property": "Bader charges", "method": {"name": "r²SCAN+rVV10, with Bader's analysis of the density", "program": "our DFT code", "known_error": "In our tests on over 100 crystals, our DFT code's and VASP's mean charges of an element differed by 0.01 e in the median, and by about 0.3 e at most, in perchlorates, where our DFT code's match a calculation with all the electrons."}, "notes": ["Sites are numbered by element in the order of the structure's list, and are given only where an element's atoms differ by 0.05 e or more.", "A Bader charge is not an oxidation state: in a salt it's usually smaller, and in an alloy it also counts how the atoms share the space.", "Our own script averages the atoms' charges, and gives any maximum of the density on a bond between two like atoms of a non-metal or metalloid to those atoms.", "Electrons between the atoms, as in an electride, count as an atom's unless the density has a maximum there.", "The values leave out spin–orbit coupling."], "values": {"mean_charges_e": {"Ba": 1.28, "In": 0.17, "Bi": -0.96}, "charges_of_unlike_sites_e": {"In1": 0.12, "In2": 0.21, "Bi1": -0.97, "Bi2": -0.79, "Bi3": -1.12}, "mean_basin_volumes_Å3": {"Ba": 30.7, "In": 30.3, "Bi": 46.5}}, "structure": {"cell": {"a": 17.691, "b": 4.933, "c": 14.92, "beta": 126.54}, "sites": [["Ba", "4i", 0.099, 0, 0.3372], ["Ba", "4i", 0.1452, 0, 0.0466], ["In", "4i", 0.243, 0, 0.69], ["In", "4i", 0.4321, 0, 0.3332], ["Bi", "4i", 0.1587, 0, 0.815], ["Bi", "4i", 0.3488, 0, 0.4587], ["Bi", "4i", 0.4487, 0, 0.8647]], "relaxed_in": "r²SCAN+rVV10", "starting_structure": "a calculated one from the Alexandria database"}, "ground_state": {"method": "r²SCAN+rVV10", "program": "our DFT code", "energy_above_hull_meV_per_atom": 20, "magnetic_order": "none"}, "run_times": {"this_property": ["Our DFT code, r²SCAN+rVV10 single point with Bader charges (14 atoms, 180 k-points): 35 s on 16 vCPUs (AMD EPYC)."]}}